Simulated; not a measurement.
{"material": "amorphous Si₀.₇Al₀.₃O₀.₇₄N₀.₇₄ on SiGe₃", "family": "amorphous insulators on silicon, germanium and other cubic channels", "design": {"channel": "SiGe3", "host": "Si", "guest": "Al", "share": 0.3, "nitrogen": 0.5}, "what": "one periodic stack of amorphous Si₀.₇Al₀.₃O₀.₇₄N₀.₇₄ and SiGe₃(001), with two interfaces", "formula": "Al19Ge64N53O53Si68", "method": "A stack is periodic, with two abrupt interfaces on SiGe₃(001), and has no native oxide, interlayer, hydrogen or fixed charge. The insulator has just enough extra anions to take the electrons of the faces' cut bonds. The channel is an unstrained, ordered cell of eight atoms, and not a random alloy. The insulator was melted and quenched between the faces by the learned potential PET-MAD, with every mass set to 25 u, under restraints that keep the channel whole, its back bonds free of anions, the anions apart and the film unpolarised. Then r²SCAN relaxed it for up to about eight steps at one k-point, with the channel's inner planes held, and lined up the two sides by the potentials at their atoms. The insulator's edges are medians over 6 cells of the glass alone, which PET-MAD quenched and r²SCAN relaxed. They are from PBE0 with 1/ε∞ of exact exchange, in one snapshot of PET-MAD's zero-point and 300 K vibrations. The channel's edges are HSE06's at r²SCAN's lattice, with the valence edge raised as spin–orbit coupling raises r²SCAN's. The code is our DFT code, but for the channel's lattice and spin–orbit shift and the glass's ε∞, which are VASP's.", "check_against_measurements": {"summary": "This method failed its check, against internal photoemission from one group on 12 channels and photoemission from seven groups on silicon. Between channels, a change in the insulator's conduction edge over the channel's valence edge was 0.68 eV off (root mean square), where 0.5 was allowed and predicting no change gives 0.70. A change of insulator was 0.69 eV off for electrons, against 0.64, and 0.87 for holes, against 0.92. Without silica, both were about twice as far off as predicting no change. Against internal photoemission, the conduction edges of insulators other than silica lay 0.5 eV too low on silicon, on average, and 0.5 eV too high on germanium. Barriers for holes were 0.7 eV too high on average, and Al₂O₃'s and HfO₂'s on silicon 0.9 to 2.3 eV too high. Nine of the alloy channels weren't compared, SiGe among them. The channel's gap, which the barrier for electrons subtracts, is unchecked, as are the density, the permittivity and the bonds.", "properties": {}}, "caveats": ["The potential feels no long-range field, and it sets where the ions near the interface end up, and so the interface's dipole. Melting eight pairs again in r²SCAN moved their mean barriers by up to 0.7 eV, and the standard errors leave that out.", "A stack has a gap if r²SCAN gives it over 0.3 eV at its one k-point. The others are averaged in, and the mean is unsound if they are the majority.", "By our own rule, a cell is partly crystallised if its cations' strongest Bragg peak is over half a perfect crystal's. Glassy ones have 0.15 to 0.4 of it, and some lie between.", "The hybrid's gaps of these glasses can miss those of real films by about 2 eV either way. Silica's is 9.9 eV against a measured 8.9 (Afanas'ev and Stesmans, 2000)."], "this_stack": {"electron_barrier_ev": null, "hole_barrier_ev": null, "r2scan_gap_at_one_k_point_ev": 0.07}, "mean_of_all_stacks": {"electron_barrier_ev": null, "hole_barrier_ev": null, "percent_with_a_gap": 20.0}, "partly_crystallised": false, "strongest_bragg_peak_of_the_cations": 0.147, "mean_atom_of_the_channel_faces": {"bonds_to_insulator_anions": 1.688, "bonds_to_insulator_cations": 0.188, "bonds_along_the_face": 0.125, "share_with_under_four_bonds": 0.188}, "largest_force_left_ev_angstrom": 0.163, "quench_ps": 13.8, "structure_from_learned_potential": {"lattice_angstrom": [[11.229, 0.0, 0.0], [0.0, 11.229, 0.0], [0.0, 0.0, 33.853]], "sites_fractional": [["Ge", 0.0186, 0.0354, 0.4101], ["Ge", 0.2134, 0.2443, 0.4011], ["Ge", 0.955, 0.4751, 0.408], ["Ge", 0.2992, 0.8229, 0.4182], ["Ge", 0.4442, 0.0017, 0.4226], ["Ge", 0.7543, 0.265, 0.4001], ["Ge", 0.5171, 0.5515, 0.4203], ["Ge", 0.723, 0.7512, 0.4235], ["Ge", 0.3708, 0.1283, 0.3697], ["Ge", 0.3768, 0.6508, 0.374], ["Ge", 0.8768, 0.1263, 0.3652], ["Ge", 0.8584, 0.6432, 0.3751], ["Si", 0.1087, 0.3897, 0.3649], ["Si", 0.1345, 0.8867, 0.3744], ["Si", 0.6129, 0.3975, 0.3722], ["Si", 0.6157, 0.8973, 0.3811], ["Si", 0.2491, 0.0008, 0.3303], ["Si", 0.2543, 0.5103, 0.333], ["Si", 0.7437, 0.9957, 0.3333], ["Si", 0.7484, 0.5055, 0.3323], ["Ge", 0.9999, 0.2529, 0.3267], ["Ge", 0.0056, 0.7551, 0.3349], ["Ge", 0.5024, 0.2575, 0.3321], ["Ge", 0.5109, 0.764, 0.3333], ["Ge", 0.1264, 0.1236, 0.2902], ["Ge", 0.3736, 0.3764, 0.2902], ["Ge", 0.1264, 0.6236, 0.2902], ["Ge", 0.3736, 0.8764, 0.2902], ["Ge", 0.6264, 0.1236, 0.2902], ["Ge", 0.8736, 0.3764, 0.2902], ["Ge", 0.6264, 0.6236, 0.2902], ["Ge", 0.8736, 0.8764, 0.2902], ["Ge", 0.0014, 0.9986, 0.2478], ["Ge", 0.2486, 0.2514, 0.2478], ["Ge", 0.0014, 0.4986, 0.2478], ["Ge", 0.2486, 0.7514, 0.2478], ["Ge", 0.5014, 0.9986, 0.2478], ["Ge", 0.7486, 0.2514, 0.2478], ["Ge", 0.5014, 0.4986, 0.2478], ["Ge", 0.7486, 0.7514, 0.2478], ["Ge", 0.3736, 0.1236, 0.2064], ["Ge", 0.3736, 0.6236, 0.2064], ["Ge", 0.8736, 0.1236, 0.2064], ["Ge", 0.8736, 0.6236, 0.2064], ["Si", 0.1264, 0.3764, 0.2064], ["Si", 0.1264, 0.8764, 0.2064], ["Si", 0.6264, 0.3764, 0.2064], ["Si", 0.6264, 0.8764, 0.2064], ["Si", 0.2486, 0.9986, 0.1659], ["Si", 0.2486, 0.4986, 0.1659], ["Si", 0.7486, 0.9986, 0.1659], ["Si", 0.7486, 0.4986, 0.1659], ["Ge", 0.0014, 0.2514, 0.1658], ["Ge", 0.0014, 0.7514, 0.1658], ["Ge", 0.5014, 0.2514, 0.1658], ["Ge", 0.5014, 0.7514, 0.1658], ["Ge", 0.1264, 0.1236, 0.1244], ["Ge", 0.3736, 0.3764, 0.1244], ["Ge", 0.1264, 0.6236, 0.1244], ["Ge", 0.3736, 0.8764, 0.1244], ["Ge", 0.6264, 0.1236, 0.1244], ["Ge", 0.8736, 0.3764, 0.1244], ["Ge", 0.6264, 0.6236, 0.1244], ["Ge", 0.8736, 0.8764, 0.1244], ["Ge", 0.0093, 0.994, 0.0817], ["Ge", 0.2605, 0.2502, 0.0792], ["Ge", 0.0103, 0.4874, 0.0845], ["Ge", 0.2563, 0.7462, 0.0804], ["Ge", 0.4945, 0.0043, 0.0796], ["Ge", 0.7535, 0.2449, 0.0795], ["Ge", 0.5006, 0.4946, 0.0789], ["Ge", 0.7506, 0.7481, 0.0836], ["Ge", 0.3658, 0.1183, 0.0274], ["Ge", 0.3684, 0.6122, 0.035], ["Ge", 0.9076, 0.1291, 0.0374], ["Ge", 0.8724, 0.6065, 0.0483], ["Si", 0.1377, 0.3793, 0.0398], ["Si", 0.1426, 0.8812, 0.0394], ["Si", 0.6217, 0.3639, 0.0375], ["Si", 0.6294, 0.8747, 0.0441], ["Si", 0.2723, 0.9541, 0.9843], ["Si", 0.2071, 0.5227, 0.9907], ["Si", 0.735, 0.0297, 0.0148], ["Si", 0.7757, 0.4668, 0.0057], ["Ge", 0.1163, 0.1932, 0.0019], ["Ge", 0.0132, 0.7306, 0.0153], ["Ge", 0.5312, 0.219, 0.986], ["Ge", 0.4964, 0.7605, 0.0015], ["Si", 0.4386, 0.2251, 0.5841], ["O", 0.9183, 0.9751, 0.4449], ["N", 0.6566, 0.4472, 0.8203], ["Si", 0.7498, 0.0493, 0.8446], ["O", 0.035, 0.2584, 0.7209], ["N", 0.0172, 0.7531, 0.8251], ["Al", 0.2042, 0.2264, 0.6206], ["Si", 0.9291, 0.858, 0.4735], ["N", 0.3315, 0.7421, 0.909], ["O", 0.9701, 0.9031, 0.5168], ["Si", 0.2988, 0.8851, 0.8969], ["O", 0.7793, 0.6008, 0.7739], ["O", 0.9551, 0.0391, 0.7499], ["N", 0.3984, 0.1146, 0.5499], ["O", 0.77, 0.6858, 0.7035], ["N", 0.3818, 0.4549, 0.7326], ["N", 0.1026, 0.3461, 0.8779], ["Si", 0.7014, 0.7404, 0.8749], ["N", 0.1725, 0.8931, 0.869], ["Si", 0.1506, 0.715, 0.4809], ["N", 0.1371, 0.5601, 0.4705], ["O", 0.4847, 0.4241, 0.8804], ["O", 0.2974, 0.2852, 0.7868], ["N", 0.4522, 0.1019, 0.4669], ["Si", 0.1921, 0.3352, 0.5565], ["Al", 0.2099, 0.612, 0.5594], ["Al", 0.5678, 0.1583, 0.7229], ["Si", 0.8857, 0.8247, 0.8118], ["Al", 0.9426, 0.3167, 0.9554], ["Si", 0.9642, 0.4167, 0.881], ["Si", 0.3795, 0.6023, 0.7175], ["Al", 0.8098, 0.9638, 0.7339], ["Si", 0.1473, 0.837, 0.8232], ["Si", 0.7087, 0.8, 0.6824], ["O", 0.3525, 0.536, 0.5406], ["O", 0.1729, 0.5987, 0.8612], ["Si", 0.5964, 0.361, 0.5267], ["Si", 0.2589, 0.4828, 0.4582], ["O", 0.8615, 0.3268, 0.8672], ["N", 0.0365, 0.6993, 0.9094], ["Si", 0.8494, 0.6859, 0.7429], ["Si", 0.4506, 0.5814, 0.5071], ["N", 0.6172, 0.0017, 0.8245], ["N", 0.8647, 0.5155, 0.497], ["N", 0.1126, 0.1498, 0.4321], ["Al", 0.5935, 0.1987, 0.4704], ["N", 0.0153, 0.1994, 0.8093], ["O", 0.6363, 0.449, 0.7371], ["Si", 0.2794, 0.3905, 0.759], ["O", 0.2586, 0.7547, 0.806], ["O", 0.9106, 0.7725, 0.9779], ["N", 0.8526, 0.3634, 0.4303], ["O", 0.0585, 0.0905, 0.6618], ["Si", 0.1896, 0.3511, 0.922], ["Si", 0.8401, 0.3727, 0.4821], ["N", 0.7601, 0.0585, 0.8937], ["Al", 0.693, 0.1541, 0.9315], ["O", 0.5877, 0.847, 0.706], ["Al", 0.402, 0.1948, 0.6714], ["O", 0.1948, 0.9738, 0.5341], ["Al", 0.4368, 0.4591, 0.5824], ["N", 0.564, 0.6974, 0.9572], ["N", 0.1891, 0.0684, 0.728], ["O", 0.7879, 0.7307, 0.9174], ["N", 0.443, 0.0534, 0.702], ["N", 0.3361, 0.8714, 0.723], ["N", 0.6382, 0.6271, 0.4456], ["O", 0.2239, 0.071, 0.6055], ["N", 0.3188, 0.3313, 0.5894], ["O", 0.458, 0.6037, 0.8306], ["Si", 0.0859, 0.8756, 0.5449], ["N", 0.6521, 0.1012, 0.982], ["N", 0.4026, 0.5294, 0.4619], ["Si", 0.2185, 0.8051, 0.699], ["Al", 0.3576, 0.1684, 0.8167], ["Si", 0.3736, 0.1818, 0.5047], ["Si", 0.3324, 0.0186, 0.7386], ["O", 0.4594, 0.2087, 0.8548], ["O", 0.0508, 0.9009, 0.59], ["N", 0.2424, 0.2413, 0.6726], ["O", 0.8359, 0.3725, 0.7778], ["O", 0.4742, 0.8276, 0.8109], ["Si", 0.0375, 0.6473, 0.8613], ["O", 0.4499, 0.1549, 0.6246], ["N", 0.694, 0.0722, 0.7431], ["N", 0.2825, 0.7662, 0.4655], ["O", 0.2292, 0.1546, 0.8465], ["N", 0.0336, 0.1056, 0.8857], ["Si", 0.6387, 0.1119, 0.7883], ["N", 0.5221, 0.2873, 0.6922], ["N", 0.2013, 0.8545, 0.6523], ["Si", 0.9346, 0.7846, 0.931], ["O", 0.4857, 0.2902, 0.4985], ["Si", 0.5296, 0.6669, 0.644], ["N", 0.2355, 0.2507, 0.5132], ["Al", 0.2021, 0.6358, 0.911], ["N", 0.5868, 0.8303, 0.8818], ["O", 0.394, 0.8733, 0.9822], ["N", 0.4915, 0.5682, 0.6829], ["N", 0.9617, 0.9339, 0.9231], ["N", 0.8024, 0.7771, 0.4693], ["O", 0.9889, 0.3288, 0.4925], ["N", 0.1302, 0.4717, 0.5491], ["Si", 0.1279, 0.1709, 0.6957], ["Si", 0.4567, 0.8906, 0.6919], ["O", 0.9404, 0.4435, 0.9267], ["O", 0.7851, 0.7544, 0.8381], ["O", 0.495, 0.7088, 0.5252], ["N", 0.2287, 0.3505, 0.4415], ["O", 0.6589, 0.7372, 0.6426], ["O", 0.6651, 0.164, 0.4272], ["N", 0.2252, 0.9665, 0.9359], ["Si", 0.1011, 0.2089, 0.8538], ["O", 0.7226, 0.6847, 0.5458], ["Si", 0.0899, 0.9692, 0.7457], ["Si", 0.5197, 0.4269, 0.7085], ["Si", 0.2946, 0.0111, 0.5672], ["O", 0.739, 0.5259, 0.9632], ["O", 0.1242, 0.6424, 0.9911], ["Si", 0.3996, 0.7105, 0.8021], ["O", 0.3452, 0.8879, 0.5854], ["O", 0.9734, 0.6184, 0.7334], ["N", 0.8763, 0.9735, 0.8263], ["O", 0.5296, 0.1963, 0.7738], ["Si", 0.68, 0.6265, 0.9373], ["O", 0.8705, 0.3621, 0.9982], ["O", 0.8615, 0.1838, 0.9415], ["Si", 0.7184, 0.4735, 0.775], ["O", 0.947, 0.5357, 0.8539], ["O", 0.2693, 0.6691, 0.6031], ["N", 0.7096, 0.3005, 0.4978], ["N", 0.581, 0.5114, 0.5224], ["Al", 0.1116, 0.9752, 0.6305], ["N", 0.5261, 0.5938, 0.5993], ["N", 0.1009, 0.2723, 0.9554], ["Si", 0.9839, 0.0525, 0.8025], ["O", 0.3195, 0.2886, 0.9151], ["O", 0.7995, 0.9097, 0.685], ["O", 0.1521, 0.455, 0.759], ["Si", 0.5572, 0.5132, 0.8518], ["N", 0.133, 0.7324, 0.5312], ["Al", 0.1176, 0.5854, 0.7335], ["N", 0.745, 0.1751, 0.8173], ["Si", 0.5929, 0.6381, 0.5559], ["Al", 0.767, 0.3252, 0.8282], ["N", 0.6312, 0.6056, 0.888], ["N", 0.5443, 0.3283, 0.572], ["O", 0.0399, 0.7769, 0.4564], ["O", 0.4268, 0.6682, 0.7576], ["Al", 0.4892, 0.7274, 0.91], ["N", 0.2189, 0.493, 0.9414], ["N", 0.5533, 0.2438, 0.9313], ["Si", 0.5185, 0.9122, 0.8466], ["Si", 0.9026, 0.0728, 0.91], ["Al", 0.1216, 0.2547, 0.4745], ["N", 0.238, 0.6529, 0.707], ["O", 0.095, 0.8432, 0.7229], ["Si", 0.4522, 0.2865, 0.8944], ["Al", 0.7521, 0.6374, 0.4961], ["N", 0.4316, 0.7884, 0.6521], ["N", 0.1019, 0.9551, 0.7951], ["O", 0.1004, 0.2613, 0.5844], ["Si", 0.0998, 0.9768, 0.9034], ["N", 0.8534, 0.8238, 0.7631], ["Si", 0.3076, 0.7968, 0.6215], ["Al", 0.9685, 0.287, 0.766], ["O", 0.4026, 0.958, 0.8727], ["O", 0.3611, 0.0439, 0.784], ["Al", 0.0244, 0.4893, 0.5091]]}, "structure_after_r2scan": {"lattice_angstrom": [[11.229, 0.0, 0.0], [0.0, 11.229, 0.0], [0.0, 0.0, 33.853]], "sites_fractional": [["Ge", 0.0174, 0.0291, 0.4114], ["Ge", 0.2102, 0.2371, 0.4032], ["Ge", 0.951, 0.4705, 0.4125], ["Ge", 0.2985, 0.8195, 0.4198], ["Ge", 0.4426, 0.9961, 0.4241], ["Ge", 0.7516, 0.2585, 0.4027], ["Ge", 0.5142, 0.5468, 0.423], ["Ge", 0.7215, 0.744, 0.4249], ["Ge", 0.3683, 0.1242, 0.3714], ["Ge", 0.3755, 0.6425, 0.3739], ["Ge", 0.8746, 0.1222, 0.366], ["Ge", 0.8579, 0.6389, 0.3768], ["Si", 0.107, 0.3854, 0.3681], ["Si", 0.1337, 0.8811, 0.3739], ["Si", 0.6121, 0.3919, 0.3724], ["Si", 0.614, 0.8928, 0.3837], ["Si", 0.2476, 0.9991, 0.3307], ["Si", 0.2502, 0.5057, 0.3335], ["Si", 0.7407, 0.9925, 0.3338], ["Si", 0.7476, 0.503, 0.3332], ["Ge", 0.998, 0.2519, 0.3282], ["Ge", 0.0029, 0.7514, 0.335], ["Ge", 0.4991, 0.2544, 0.3327], ["Ge", 0.5087, 0.762, 0.3343], ["Ge", 0.1264, 0.1236, 0.2902], ["Ge", 0.3736, 0.3764, 0.2902], ["Ge", 0.1264, 0.6236, 0.2902], ["Ge", 0.3736, 0.8764, 0.2902], ["Ge", 0.6264, 0.1236, 0.2902], ["Ge", 0.8736, 0.3764, 0.2902], ["Ge", 0.6264, 0.6236, 0.2902], ["Ge", 0.8736, 0.8764, 0.2902], ["Ge", 0.0014, 0.9986, 0.2478], ["Ge", 0.2486, 0.2514, 0.2478], ["Ge", 0.0014, 0.4986, 0.2478], ["Ge", 0.2486, 0.7514, 0.2478], ["Ge", 0.5014, 0.9986, 0.2478], ["Ge", 0.7486, 0.2514, 0.2478], ["Ge", 0.5014, 0.4986, 0.2478], ["Ge", 0.7486, 0.7514, 0.2478], ["Ge", 0.3736, 0.1236, 0.2064], ["Ge", 0.3736, 0.6236, 0.2064], ["Ge", 0.8736, 0.1236, 0.2064], ["Ge", 0.8736, 0.6236, 0.2064], ["Si", 0.1264, 0.3764, 0.2064], ["Si", 0.1264, 0.8764, 0.2064], ["Si", 0.6264, 0.3764, 0.2064], ["Si", 0.6264, 0.8764, 0.2064], ["Si", 0.2486, 0.9986, 0.1659], ["Si", 0.2486, 0.4986, 0.1659], ["Si", 0.7486, 0.9986, 0.1659], ["Si", 0.7486, 0.4986, 0.1659], ["Ge", 0.0014, 0.2514, 0.1658], ["Ge", 0.0014, 0.7514, 0.1658], ["Ge", 0.5014, 0.2514, 0.1658], ["Ge", 0.5014, 0.7514, 0.1658], ["Ge", 0.1264, 0.1236, 0.1244], ["Ge", 0.3736, 0.3764, 0.1244], ["Ge", 0.1264, 0.6236, 0.1244], ["Ge", 0.3736, 0.8764, 0.1244], ["Ge", 0.6264, 0.1236, 0.1244], ["Ge", 0.8736, 0.3764, 0.1244], ["Ge", 0.6264, 0.6236, 0.1244], ["Ge", 0.8736, 0.8764, 0.1244], ["Ge", 0.0105, 0.9925, 0.0822], ["Ge", 0.2628, 0.2473, 0.0807], ["Ge", 0.0083, 0.4887, 0.0851], ["Ge", 0.2571, 0.7435, 0.0809], ["Ge", 0.4939, 0.0031, 0.0796], ["Ge", 0.7548, 0.2421, 0.0795], ["Ge", 0.5032, 0.4905, 0.0794], ["Ge", 0.751, 0.747, 0.0844], ["Ge", 0.3604, 0.1168, 0.026], ["Ge", 0.3701, 0.6081, 0.0362], ["Ge", 0.9065, 0.1225, 0.0372], ["Ge", 0.8696, 0.605, 0.0481], ["Si", 0.1449, 0.384, 0.0429], ["Si", 0.1414, 0.876, 0.0397], ["Si", 0.6214, 0.3581, 0.0372], ["Si", 0.6273, 0.8697, 0.0441], ["Si", 0.2718, 0.9419, 0.985], ["Si", 0.2082, 0.5188, 0.9917], ["Si", 0.7338, 0.0244, 0.0149], ["Si", 0.7787, 0.4586, 0.007], ["Ge", 0.114, 0.2, 0.0052], ["Ge", 0.0126, 0.7265, 0.016], ["Ge", 0.5288, 0.2139, 0.9843], ["Ge", 0.4983, 0.7524, 0.0018], ["Si", 0.43, 0.2134, 0.5872], ["O", 0.917, 0.9621, 0.4445], ["N", 0.6572, 0.4322, 0.8219], ["Si", 0.7501, 0.0366, 0.8458], ["O", 0.0141, 0.2241, 0.7203], ["N", 0.0173, 0.7425, 0.827], ["Al", 0.1857, 0.206, 0.6255], ["Si", 0.9281, 0.8468, 0.4738], ["N", 0.3306, 0.7302, 0.9121], ["O", 0.9728, 0.894, 0.5165], ["Si", 0.2988, 0.8719, 0.8982], ["O", 0.7672, 0.5916, 0.7752], ["O", 0.9499, 0.019, 0.7502], ["N", 0.3984, 0.1035, 0.5517], ["O", 0.7723, 0.6724, 0.7042], ["N", 0.37, 0.4311, 0.7299], ["N", 0.1017, 0.3362, 0.8789], ["Si", 0.7007, 0.7279, 0.8759], ["N", 0.1731, 0.8826, 0.8703], ["Si", 0.1457, 0.7009, 0.4817], ["N", 0.1337, 0.546, 0.4724], ["O", 0.4839, 0.4136, 0.8822], ["O", 0.2841, 0.2411, 0.7691], ["N", 0.4479, 0.0938, 0.4685], ["Si", 0.1852, 0.322, 0.5605], ["Al", 0.2055, 0.5982, 0.5608], ["Al", 0.5609, 0.1395, 0.7259], ["Si", 0.887, 0.8147, 0.8133], ["Al", 0.9407, 0.3059, 0.9561], ["Si", 0.9635, 0.4056, 0.8821], ["Si", 0.3716, 0.5789, 0.719], ["Al", 0.8031, 0.9481, 0.7365], ["Si", 0.1471, 0.8262, 0.8244], ["Si", 0.7053, 0.7847, 0.6841], ["O", 0.3475, 0.5196, 0.5424], ["O", 0.1709, 0.5862, 0.8635], ["Si", 0.5914, 0.3487, 0.5297], ["Si", 0.2574, 0.4713, 0.4601], ["O", 0.8612, 0.3144, 0.869], ["N", 0.0349, 0.688, 0.9112], ["Si", 0.8458, 0.6706, 0.7449], ["Si", 0.4471, 0.5676, 0.5099], ["N", 0.6155, 0.9881, 0.8275], ["N", 0.8626, 0.5058, 0.4981], ["N", 0.1091, 0.1422, 0.4342], ["Al", 0.5897, 0.1897, 0.4728], ["N", 0.0122, 0.193, 0.8087], ["O", 0.6294, 0.4306, 0.7396], ["Si", 0.262, 0.3294, 0.734], ["O", 0.259, 0.7428, 0.809], ["O", 0.9097, 0.7668, 0.9787], ["N", 0.8489, 0.3548, 0.4329], ["O", 0.0807, 0.0994, 0.6559], ["Si", 0.1892, 0.3418, 0.9221], ["Si", 0.8365, 0.3615, 0.4846], ["N", 0.762, 0.0464, 0.8949], ["Al", 0.6923, 0.1436, 0.9314], ["O", 0.5837, 0.828, 0.7084], ["Al", 0.4024, 0.177, 0.675], ["O", 0.1981, 0.9599, 0.5347], ["Al", 0.4289, 0.4466, 0.5858], ["N", 0.5637, 0.6842, 0.9583], ["N", 0.1796, 0.0365, 0.726], ["O", 0.7868, 0.7226, 0.919], ["N", 0.437, 0.033, 0.704], ["N", 0.3309, 0.8475, 0.7243], ["N", 0.6357, 0.6209, 0.4476], ["O", 0.2273, 0.0584, 0.606], ["N", 0.3094, 0.3174, 0.5946], ["O", 0.4597, 0.5936, 0.8338], ["Si", 0.0874, 0.8641, 0.545], ["N", 0.6526, 0.1009, 0.9834], ["N", 0.3991, 0.5244, 0.4637], ["Si", 0.2124, 0.7825, 0.7002], ["Al", 0.3561, 0.1619, 0.8093], ["Si", 0.3705, 0.1723, 0.5071], ["Si", 0.3246, 0.9942, 0.7397], ["O", 0.4499, 0.2032, 0.8519], ["O", 0.0507, 0.8912, 0.5898], ["N", 0.2416, 0.2431, 0.6868], ["O", 0.8398, 0.3666, 0.7789], ["O", 0.4756, 0.8113, 0.811], ["Si", 0.0361, 0.6365, 0.8628], ["O", 0.4398, 0.1415, 0.6275], ["N", 0.6868, 0.0567, 0.7469], ["N", 0.2769, 0.7559, 0.4658], ["O", 0.2299, 0.1557, 0.8419], ["N", 0.0373, 0.0981, 0.8863], ["Si", 0.6306, 0.0978, 0.7918], ["N", 0.5212, 0.2678, 0.695], ["N", 0.1984, 0.8386, 0.6537], ["Si", 0.934, 0.7766, 0.9317], ["O", 0.4821, 0.2807, 0.5007], ["Si", 0.5274, 0.6499, 0.6462], ["N", 0.2314, 0.2391, 0.5169], ["Al", 0.2, 0.6267, 0.9125], ["N", 0.5842, 0.8145, 0.8828], ["O", 0.3955, 0.8671, 0.9848], ["N", 0.4899, 0.5531, 0.685], ["N", 0.9635, 0.9256, 0.9237], ["N", 0.7995, 0.7691, 0.4713], ["O", 0.9848, 0.3168, 0.495], ["N", 0.1243, 0.459, 0.5519], ["Si", 0.1213, 0.1509, 0.6999], ["Si", 0.4519, 0.8692, 0.6939], ["O", 0.9413, 0.4327, 0.928], ["O", 0.7875, 0.745, 0.8404], ["O", 0.4896, 0.6952, 0.5279], ["N", 0.2327, 0.3365, 0.4452], ["O", 0.6556, 0.7228, 0.6443], ["O", 0.6608, 0.1593, 0.4292], ["N", 0.2253, 0.9557, 0.9371], ["Si", 0.1016, 0.2013, 0.8525], ["O", 0.7184, 0.6738, 0.5474], ["Si", 0.0803, 0.9426, 0.7466], ["Si", 0.5138, 0.4098, 0.71], ["Si", 0.2976, 0.9971, 0.5679], ["O", 0.7434, 0.5171, 0.9645], ["O", 0.1266, 0.6378, 0.9932], ["Si", 0.3977, 0.6944, 0.8034], ["O", 0.3432, 0.873, 0.5869], ["O", 0.9682, 0.5966, 0.7381], ["N", 0.8764, 0.9651, 0.8269], ["O", 0.5164, 0.1752, 0.7771], ["Si", 0.682, 0.6159, 0.9384], ["O", 0.8765, 0.356, 0.0002], ["O", 0.8617, 0.1735, 0.9424], ["Si", 0.7152, 0.4604, 0.7761], ["O", 0.9452, 0.5252, 0.8554], ["O", 0.2657, 0.6543, 0.6042], ["N", 0.7061, 0.2895, 0.5007], ["N", 0.5782, 0.499, 0.5242], ["Al", 0.1186, 0.9603, 0.6297], ["N", 0.5234, 0.5788, 0.6012], ["N", 0.1014, 0.2626, 0.9569], ["Si", 0.9818, 0.0449, 0.8015], ["O", 0.3179, 0.2784, 0.9156], ["O", 0.7932, 0.8974, 0.6873], ["O", 0.129, 0.4037, 0.7464], ["Si", 0.5586, 0.4994, 0.853], ["N", 0.1301, 0.7195, 0.5317], ["Al", 0.1078, 0.5525, 0.7304], ["N", 0.7367, 0.1649, 0.8197], ["Si", 0.5897, 0.6248, 0.5581], ["Al", 0.7744, 0.3144, 0.8278], ["N", 0.6344, 0.5914, 0.8897], ["N", 0.5347, 0.3172, 0.5746], ["O", 0.0362, 0.7623, 0.4567], ["O", 0.4176, 0.6428, 0.7598], ["Al", 0.4882, 0.7095, 0.9102], ["N", 0.2168, 0.4827, 0.9434], ["N", 0.5494, 0.2276, 0.9294], ["Si", 0.5161, 0.8954, 0.8475], ["Si", 0.905, 0.0642, 0.9102], ["Al", 0.12, 0.2441, 0.4775], ["N", 0.2296, 0.6299, 0.7075], ["O", 0.0872, 0.8171, 0.724], ["Si", 0.448, 0.2745, 0.8925], ["Al", 0.7502, 0.6285, 0.4979], ["N", 0.4282, 0.7709, 0.6537], ["N", 0.0981, 0.9421, 0.7959], ["O", 0.0909, 0.2498, 0.5881], ["Si", 0.1014, 0.9682, 0.9039], ["N", 0.8509, 0.809, 0.7649], ["Si", 0.3061, 0.7809, 0.6229], ["Al", 0.9892, 0.2963, 0.7651], ["O", 0.4024, 0.9431, 0.8741], ["O", 0.3522, 0.0186, 0.785], ["Al", 0.021, 0.4768, 0.5115]]}, "definitions": "The barrier for holes is the channel's valence edge less the insulator's, and that for electrons is the insulator's conduction edge less the channel's. By our own rule, the glass's valence edge passes over one filled level for every 20 anions, which in oxides usually puts it 0.2 to 0.7 eV under the highest, and with nitrogen can put it further. Its conduction edge passes over up to as many empty levels that are spread over fewer than ten atoms.", "notes_on_the_results": {"why_null": "Most of this design's stacks have no gap, so charge can cross their interfaces and pin the line-up. The mean barriers are left null, as are those of each stack with no gap."}, "run_times": ["r²SCAN and HSE06 on the channel's crystal in our DFT code (8 atoms): 227 s on 16 vCPUs (AMD EPYC).", "melt, quench and vibrations of the glass with PET-MAD, 6 runs (124 atoms): 2,562 to 3,800 s each on 4 vCPUs (AMD EPYC).", "r²SCAN relaxation of the glass in our DFT code, 6 runs (124 atoms): 82 to 322 s each on 16 vCPUs (AMD EPYC, Intel Xeon).", "levels of the glass in our DFT code, once with HSE06 and twice with dielectric-dependent PBE0, 6 runs (124 atoms): 240 to 288 s each on 16 vCPUs (AMD EPYC).", "melt and quench of the insulator on the channel with PET-MAD, 10 runs (257 atoms): 611 to 1,524 s each on 16 vCPUs (AMD EPYC, Intel Xeon).", "r²SCAN relaxation of the stack in our DFT code, 10 runs (257 atoms): 231 to 495 s each on 16 vCPUs (AMD EPYC, Intel Xeon)."]}